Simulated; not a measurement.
{"formula": "BaCoPuS3", "space_group": "Cmcm", "property": "relaxed structure and formation energy", "method": {"name": "r²SCAN", "program": "dft", "known_error": "On compounds of Pa to Cm in our tests, with or without rVV10, it missed over 50 measured formation enthalpies by 0.07 to 0.08 eV per atom and 147 volumes by 2.2% on average."}, "notes": ["A learned potential took the relaxation's first steps, and DFT finished it. No distortion of lower symmetry was looked for, except any that an order of spins or orbitals brings, so the crystal may be unstable against one.", "The hull is built from a list of measured and predicted phases of these elements, in the same method. Most of those were relaxed by a learned potential and then loosely by DFT, which in a few left the potential's cell as it was.", "In our tests the cohesive energies of 22 transition metals missed by 0.4 eV per atom on average, and a compound carries its elements' errors in proportion.", "In our tests the cohesive energies of Th to Cm missed by up to 1 eV per atom.", "The density takes Pu's mass number as 244.", "A label such as S1 counts that element's sites, in the structure's order.", "Our list of phases has no other structure of this formula, so none was compared.", "A partly filled 5f shell has several states in r²SCAN, and a calculation can end in one that is up to 0.1 eV per atom above the lowest, with another gap and another ranking of the magnetic orders. In our tests, r²SCAN's volumes for metals with moments on plutonium ran from 6% too small to 10% too large.", "The moments on plutonium are the spins alone, without the orbital moment, which opposes the spin and is usually as large or larger. The real moments on plutonium, and their order, may be quite different, and in many such metals they vanish. With five 5f electrons plutonium's real moment is about 1 μB at most, and with six it is zero, so a larger spin here doesn't mean a larger real moment.", "Plutonium has no stable isotope, so this crystal is radioactive.", "Without a U, r²SCAN can turn an insulating sulfide or selenide with moments into a metal, as r²SCAN did GaV₄S₈ in our tests, though most such metals had no gap in HSE06 either.", "r²SCAN can give a metal moments that are too large, or that the real one lacks, and can choose the wrong order.", "r²SCAN puts the magnetic metals Cr, Fe and Co too low in energy beside many of their compounds, so this crystal's energy above the hull may be too high."], "caution": "Some of these results are doubtful; see the notes after them.", "structure": {"cell": {"a": 4.067, "b": 13.547, "c": 10.393}, "sites": [["Ba", "4c", 0, 0.2515, 0.25], ["Co", "4c", 0, 0.5211, 0.25], ["Pu", "4a", 0, 0, 0], ["S", "4c", 0, 0.9328, 0.25], ["S", "8f", 0, 0.3698, 0.5721]], "relaxed_in": "r²SCAN", "before_relaxation": {"source": "a calculated one from the Alexandria database", "left_out_as_compressed": true, "compared_with": "the relaxed cell, which is over 3% larger"}}, "values": {"formation_energy_eV_per_atom": -1.79, "energy_above_hull_meV_per_atom": 25, "cohesive_energy_eV_per_atom": 4.93, "band_gap_eV": 0.0, "states_at_fermi_level_per_eV_per_atom": 0.25, "unenhanced_sommerfeld_coefficient_mJ_per_K2_per_mol_of_atoms": 0.59, "density_g_per_cm3": 6.22, "volume_Å3_per_atom": 23.85, "magnetic_order": "ferrimagnetic", "kind_of_order_is_decided_in_this_method": false, "net_moment_μB_per_formula_unit": 3.0, "formation_energy_with_spin_orbit_eV_per_atom": -1.777, "band_gap_with_spin_orbit_eV": 0.0, "states_at_fermi_level_with_spin_orbit_per_eV_per_atom": null, "dimensions_of_bonding": 3, "is_polar": false, "nearest_neighbours_Å": {"Co–S": 2.36, "Pu–S": 2.75, "Ba–S": 3.19}, "neighbours": {"Ba": "8 S (2 at 3.19, 4 at 3.20 and 2 at 3.71 Å) and 3 Co (1 at 3.65 and 2 at 3.73 Å) [1 more S at 4.32 Å]", "Co": "4 S (2 at 2.36 and 2 at 2.37 Å) [CoS₄ tetrahedron, angles 103 to 119°]", "Pu": "6 S (2 at 2.75 and 4 at 2.79 Å) [PuS₆ octahedron, angles 87 to 93°]", "S1": "2 Co at 2.36 Å (119° apart), 2 Pu at 2.75 Å and 2 Ba at 3.19 Å", "S2": "1 Co at 2.37 Å, 2 Pu at 2.79 Å and 3 Ba (2 at 3.20 and 1 at 3.71 Å)"}, "shortest_distances_of_other_pairs_Å": {"Co–Pu": 3.31}, "lowest_mixture_of_other_formulas": [{"formula": "BaPu2S4", "space_group": "Pnma", "share_of_atoms": 0.583, "formation_energy_eV_per_atom": -2.272, "structure_is_by_analogy": true}, {"formula": "BaS", "space_group": "Fm-3m", "share_of_atoms": 0.167, "formation_energy_eV_per_atom": -2.428, "structure_is_from": "the Materials Project"}, {"formula": "CoS", "space_group": "F-43m", "share_of_atoms": 0.167, "formation_energy_eV_per_atom": -0.51, "structure_is_from": "our own calculations"}, {"formula": "Co", "share_of_atoms": 0.083}], "energy_above_that_mixture_meV_per_atom": 25}, "notes_on_the_results": {"notes": ["The values with spin–orbit coupling rest on a further run, with no atom moved and the spins started along c. All the others leave it out. With Pa to Cm we haven't tested the coupling's effect on the formation energy against measurement, and it can differ much between functionals and between programs. The states vary steeply with energy near the Fermi level, so their average can be far from the density at that level itself.", "The states at the Fermi level are averaged over about 0.1 eV. Its bands overlap so little that this average may be what gives it most of them, so they and the Sommerfeld coefficient are only rough.", "Through its 8 S, Ba shares faces with 2 Ba, edges with 4 Ba, 3 Co and 6 Pu, and corners with 4 Co and 4 Pu. Through its 4 S, Co shares edges with 3 Ba and 4 Pu, and corners with 4 Ba and 2 Co (Co–S–Co 119°). Through its 6 S, Pu shares edges with 6 Ba, 4 Co and 2 Pu, and corners with 4 Ba and 2 Pu (Pu–S–Pu 141°).", "The formation energy is relative to bcc Ba, ferromagnetic fcc Co (lower in r²SCAN than its usual form), distorted δ-Pu (not its usual form, antiferromagnetic in r²SCAN, unlike the real metal) and orthorhombic S₈.", "The magnetic order is undecided, since the lowest states are too close to rank with confidence.", "It has no gap, as the valence and conduction bands overlap, by at least 0.14 eV. DFT can miss strong correlation in the 5f bands of plutonium, so the real states at the Fermi level may be quite different.", "With spin–orbit coupling it has no gap, as the valence and conduction bands, of both spins together, overlap by at least 0.07 eV. Without it there is none, as they overlap by at least 0.14 eV. The two overlaps come from different k-points, so a change in them needn't all be the coupling's."]}, "run_times": {"relaxation_and_ground_state": ["The learned potential PET-OMat, first guess at the structure, which DFT may not use (12 atoms): 10 s on 4 vCPUs (AMD EPYC).", "r²SCAN single point (12 atoms, 48 k-points, spin-polarised): 28 s on 4 vCPUs (AMD EPYC).", "r²SCAN single point, 22 runs (spin-polarised): from 25 s (12 atoms, 144 k-points, light settings) to 2.9 min (24 atoms, 144 k-points) on 16 vCPUs, summing to 30 min.", "r²SCAN relaxation, 4 runs (spin-polarised): from 2.8 min (12 atoms, 144 k-points, 6 steps) to 7.0 min (24 atoms, 72 k-points, 4 steps) on 16 vCPUs (Intel Xeon), summing to 17 min.", "r²SCAN single point with band energies, 4 runs (12 atoms, 288 k-points, spin-polarised): from 1.8 min (bands at 8 k-points) to 3.3 min (bands at 27 k-points) on 16 vCPUs (Intel Xeon), summing to 9.3 min.", "r²SCAN single point with density of states (12 atoms, 96 k-points, 768-point k-mesh for the density of states, spin-polarised): 59 s on 16 vCPUs (Intel Xeon).", "r²SCAN+SOC single point with density of states (12 atoms, 96 k-points, 768-point k-mesh for the density of states): 8.4 min on 16 vCPUs (Intel Xeon).", "r²SCAN+SOC single point with band energies (12 atoms, 96 k-points, bands at 16 k-points): 7.1 min on 16 vCPUs (Intel Xeon).", "Together these used 20 vCPU-hours."]}}